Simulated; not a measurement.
{"material": "amorphous SiO₂/largely crystalline HfO₂ with an oxide layer of Ga, at 3.6×10¹⁴ cations/cm²", "family": "thinner and thicker dipole layers between amorphous silica and largely crystalline hafnia", "design": {"dopant": "Ga", "codopant": null, "share": 50, "cations": 4}, "added_cations_1e14_per_cm2": {"Ga": 3.63}, "method": "Learned potentials made this structure. NEP89 quenched the two films, and PET-MAD relaxed them, and then, with every mass set to 25 u, melted the middle of the stack at 5000 K, held it at 3200 K for 4.5 ps, cooled it to 1400 K in 9 ps and then to 100 K, and relaxed it. r²SCAN at 500 eV (PAW, Γ point, dipole correction) then relaxed it for up to 12 steps, towards 0.12 eV/Å. Atoms tagged 0 stayed where the potentials put them, and those tagged 2 moved as one body. The undoped stacks' and crystalline oxides' values were calculated beforehand in the DFT code, with the same PAW files. A threshold shift is the vacuum step of a blank, which is the same stack with a layer of HfO₂, less this stack's. The blank's layer has as many cations as this one. What HSE06 adds to the blank is taken from a blank with eight. No cell was tested for whether bonds still join the silica to the hafnia.", "check_against_measurements": "At this dose the method failed its check. With La, Al and Y, mean shifts from the blank were 0.165 V off, where predicting no shift gives 0.166, though the three came out in the measured order. From the stack with no layer, which wasn't the check's zero, they were 0.05 V off. The measured values were interpolated or scaled from other doses, and the other elements and quantities are unchecked at this one. No measured shift was compared for Ga.", "limits": "There is no silicon channel, gate metal or fixed charge, and the layer was put at the interface by hand. The potentials have no explicit long-range electrostatics. PET-MAD's energies favour large dipoles more than r²SCAN's do, so it probably exaggerates differences between layers. The slab's free faces can set its gap. The melt's height is fixed by an assumed volume for each oxide, which the added thickness mostly repeats.", "note": "This is one small glass. Its step scatters from glass to glass by 0.6 to 1.2 V, depending on the layer, so only the mean of many is a prediction. A state's shares are as the DFT code divides it among the atoms, and another division would give other shares.", "zero_of_the_shifts": "The blank only adds HfO₂ to HfO₂, which should shift nothing, yet its vacuum step lies 0.21 ± 0.05 V from that of the stack with no layer, for an unknown cause. So the zero of these shifts is unsure by about that much, and those from the blank were mostly more negative than the measured ones.", "threshold_shift_of_all_cells_V": {"mean": 0.1, "standard_error": 0.074, "cells": 126, "mean_from_the_stack_with_no_layer": 0.311}, "r2SCAN": {"vacuum_step_hafnia_less_silica_eV": -1.867, "slab_gap_eV": 4.067, "highest_filled_state_shares": {"Si": 0.02, "O": 0.95, "Hf": 0.01, "Ga": 0.02}, "lowest_empty_state_shares": {"Si": 0.0, "O": 0.39, "Hf": 0.6, "Ga": 0.0}, "threshold_shift_V": 0.635, "largest_force_left_eV_per_angstrom": 0.033, "dopants": {"Ga": {"effective_coordination_number": 4.12, "oxygen_bond_angstrom": 1.883, "share_of_its_oxygens_on_Si": 0.47, "share_of_its_oxygens_on_Hf": 0.67}}, "Si_O_Si_bridges": 42, "oxygens_on_one_Si": 12, "O_O_bonds": 0}, "structure_from_the_learned_potentials": {"cell_angstrom": [10.5, 10.5, 28.0], "elements": "Si Si O O Si O Si O Si Si O O O O O O Si O O Si O O Si O O O O O Si O O O O Si O O Si Si O O Si O Si Si O O Si Si O O O O O O Si O O O O O O O Si O O Si O Si Si O O Si O O O Hf Hf O Hf Hf O Hf Hf O O O O O O Hf O O O O O O O O O Hf Hf O O O Hf Hf O O O Hf O O O O Hf O Hf O O Hf Hf O Hf Hf Hf Hf O O O O O Hf O Hf O O O O O Hf O O O Hf O O Ga O Ga Ga O Ga O O", "tags": "1010111100011110001000011011000000011001111000111010100111000110000100011122122211121221221112212221211211121222212111221211212111222211212111221111111111", "positions_angstrom": [[0.339, 4.907, 11.101], [3.743, 7.962, 6.426], [9.438, 7.506, 14.02], [6.683, 7.696, 8.321], [10.018, 5.954, 13.933], [1.28, 8.0, 9.668], [7.421, 8.41, 10.971], [2.724, 5.637, 9.445], [7.82, 4.75, 7.479], [2.595, 2.684, 7.755], [5.491, 1.182, 6.592], [10.271, 2.118, 13.722], [3.225, 7.912, 16.777], [5.417, 1.148, 13.72], [6.708, 9.618, 10.129], [7.615, 5.301, 8.997], [2.109, 6.927, 8.735], [10.08, 1.79, 8.592], [6.546, 7.026, 10.696], [6.416, 6.373, 9.205], [4.412, 10.348, 8.554], [3.906, 3.559, 8.074], [4.159, 0.345, 7.018], [9.894, 9.964, 13.103], [4.041, 6.357, 14.89], [9.396, 4.462, 7.315], [3.273, 2.224, 12.106], [4.795, 0.426, 11.156], [6.806, 7.455, 6.709], [1.114, 6.364, 7.603], [6.284, 1.548, 9.089], [2.072, 2.208, 9.191], [2.573, 7.153, 5.574], [4.028, 4.717, 9.195], [5.128, 5.672, 8.542], [10.413, 3.55, 10.36], [10.166, 7.619, 9.701], [6.64, 1.864, 7.523], [7.368, 5.939, 6.453], [2.581, 4.565, 16.947], [9.809, 1.045, 12.579], [10.402, 6.029, 9.993], [8.735, 8.926, 13.614], [9.496, 8.738, 6.781], [3.752, 9.564, 6.126], [1.523, 3.654, 7.082], [4.151, 0.942, 12.554], [0.506, 2.129, 9.872], [4.35, 4.109, 10.641], [0.493, 5.216, 5.386], [3.868, 4.455, 13.218], [6.892, 3.44, 7.246], [10.038, 5.429, 12.394], [9.544, 8.254, 8.342], [1.056, 6.641, 6.011], [1.854, 4.527, 11.623], [9.032, 8.171, 10.717], [0.208, 1.158, 11.169], [3.296, 7.754, 7.99], [2.926, 1.389, 6.865], [8.011, 1.134, 7.126], [7.879, 9.734, 14.826], [3.315, 3.825, 11.875], [10.473, 7.84, 5.829], [5.292, 7.533, 6.093], [9.605, 1.288, 7.098], [10.063, 10.273, 6.716], [5.549, 0.215, 9.734], [0.107, 3.94, 6.378], [7.954, 8.522, 6.239], [10.096, 2.412, 5.989], [4.465, 7.612, 15.711], [8.555, 9.274, 18.561], [8.171, 0.608, 17.071], [1.924, 4.056, 20.797], [8.643, 0.555, 22.179], [7.043, 2.352, 17.21], [4.642, 7.561, 20.604], [3.396, 0.558, 22.189], [6.057, 2.307, 21.078], [3.286, 0.006, 13.548], [1.784, 9.352, 17.407], [1.744, 2.243, 16.828], [9.894, 4.06, 20.593], [0.55, 2.33, 18.916], [9.893, 0.558, 20.597], [4.692, 2.311, 22.555], [5.832, 9.34, 18.655], [4.642, 0.561, 20.601], [0.81, 5.808, 21.079], [9.029, 4.964, 14.729], [5.118, 8.994, 15.229], [10.465, 3.25, 16.566], [9.891, 7.559, 20.594], [1.923, 7.559, 20.799], [8.466, 2.308, 18.782], [9.941, 2.31, 22.553], [7.501, 9.308, 22.603], [7.5, 5.803, 22.608], [7.208, 9.378, 16.92], [6.057, 9.308, 21.081], [8.119, 4.082, 17.068], [7.688, 2.336, 15.172], [2.25, 2.308, 22.614], [9.586, 7.531, 18.463], [9.657, 0.6, 18.495], [0.528, 9.34, 18.992], [2.251, 9.308, 22.613], [3.262, 2.348, 18.273], [3.395, 7.558, 22.19], [7.172, 0.557, 20.787], [4.642, 4.065, 20.603], [1.922, 0.558, 20.8], [0.721, 7.549, 17.153], [0.81, 2.307, 21.082], [2.498, 2.796, 15.144], [7.066, 5.746, 17.393], [5.794, 5.875, 18.989], [9.942, 9.304, 22.553], [8.646, 7.554, 22.18], [9.669, 3.929, 18.448], [7.499, 2.305, 22.602], [4.447, 0.628, 18.369], [4.46, 7.681, 18.577], [0.809, 9.307, 21.082], [2.744, 4.775, 14.782], [7.173, 4.058, 20.788], [0.501, 5.633, 18.888], [1.048, 5.751, 14.506], [5.65, 0.715, 16.663], [7.169, 7.555, 20.795], [3.395, 4.057, 22.19], [9.941, 5.805, 22.55], [8.645, 4.055, 22.178], [3.248, 9.413, 18.815], [3.107, 0.333, 16.6], [4.692, 5.808, 22.565], [5.738, 2.234, 18.903], [2.249, 5.808, 22.61], [4.243, 4.161, 18.454], [8.13, 7.494, 16.895], [5.595, 7.209, 16.861], [4.694, 9.31, 22.559], [6.055, 5.805, 21.086], [3.285, 6.043, 18.796], [5.602, 4.128, 17.035], [7.267, 1.02, 13.942], [8.189, 1.23, 12.399], [4.318, 0.178, 15.092], [9.384, 3.18, 14.951], [7.485, 8.713, 12.563], [1.798, 6.081, 17.663], [0.581, 0.46, 16.979], [8.525, 5.808, 18.788]]}, "structure_after_r2SCAN": {"cell_angstrom": [10.5, 10.5, 28.0], "elements": "Si Si O O Si O Si O Si Si O O O O O O Si O O Si O O Si O O O O O Si O O O O Si O O Si Si O O Si O Si Si O O Si Si O O O O O O Si O O O O O O O Si O O Si O Si Si O O Si O O O Hf Hf O Hf Hf O Hf Hf O O O O O O Hf O O O O O O O O O Hf Hf O O O Hf Hf O O O Hf O O O O Hf O Hf O O Hf Hf O Hf Hf Hf Hf O O O O O Hf O Hf O O O O O Hf O O O Hf O O Ga O Ga Ga O Ga O O", "tags": "1010111100011110001000011011000000011001111000111010100111000110000100011122122211121221221112212221211211121222212111221211212111222211212111221111111111", "positions_angstrom": [[0.397, 4.992, 11.142], [3.743, 7.962, 6.426], [9.324, 7.717, 13.916], [6.683, 7.696, 8.321], [9.846, 6.162, 13.845], [1.289, 8.026, 9.656], [7.4, 8.428, 10.909], [2.707, 5.622, 9.452], [7.82, 4.75, 7.479], [2.595, 2.684, 7.755], [5.491, 1.182, 6.592], [10.067, 2.341, 13.55], [2.955, 8.161, 16.448], [5.278, 1.312, 13.546], [6.699, 9.624, 10.056], [7.615, 5.301, 8.997], [2.109, 6.927, 8.735], [10.08, 1.79, 8.592], [6.54, 7.031, 10.69], [6.416, 6.373, 9.205], [4.412, 10.348, 8.554], [3.906, 3.559, 8.074], [4.159, 0.345, 7.018], [9.789, 10.14, 13.051], [3.674, 6.755, 14.376], [9.396, 4.462, 7.315], [3.159, 2.281, 11.955], [4.74, 0.434, 11.083], [6.806, 7.455, 6.709], [1.114, 6.364, 7.603], [6.284, 1.548, 9.089], [2.072, 2.208, 9.191], [2.573, 7.153, 5.574], [4.028, 4.717, 9.195], [5.128, 5.672, 8.542], [10.6, 3.614, 10.386], [10.176, 7.644, 9.699], [6.64, 1.864, 7.523], [7.368, 5.939, 6.453], [2.478, 4.887, 16.588], [9.687, 1.19, 12.463], [10.447, 6.06, 9.991], [8.608, 9.118, 13.512], [9.496, 8.738, 6.781], [3.752, 9.564, 6.126], [1.523, 3.654, 7.082], [4.041, 1.004, 12.413], [0.528, 2.155, 9.849], [4.366, 4.162, 10.652], [0.493, 5.216, 5.386], [4.011, 4.388, 13.255], [6.892, 3.44, 7.246], [9.99, 5.535, 12.349], [9.544, 8.254, 8.342], [1.056, 6.641, 6.011], [1.904, 4.715, 11.86], [9.02, 8.182, 10.707], [0.157, 1.199, 11.12], [3.296, 7.754, 7.99], [2.926, 1.389, 6.865], [8.011, 1.134, 7.126], [7.714, 9.974, 14.646], [3.367, 3.879, 11.903], [10.473, 7.84, 5.829], [5.292, 7.533, 6.093], [9.605, 1.288, 7.098], [10.063, 10.273, 6.716], [5.545, 0.218, 9.702], [0.107, 3.94, 6.378], [7.954, 8.522, 6.239], [10.096, 2.412, 5.989], [4.197, 7.825, 15.385], [8.308, 9.524, 18.287], [7.923, 0.867, 16.82], [1.685, 4.304, 20.492], [8.405, 0.803, 21.874], [6.808, 2.612, 16.956], [4.404, 7.809, 20.299], [3.158, 0.805, 21.884], [5.819, 2.555, 20.773], [3.176, 0.076, 13.406], [1.528, 9.593, 17.104], [1.497, 2.451, 16.543], [9.656, 4.308, 20.288], [0.323, 2.568, 18.624], [9.655, 0.806, 20.292], [4.454, 2.559, 22.25], [5.567, 9.552, 18.345], [4.404, 0.809, 20.296], [0.572, 6.055, 20.774], [8.762, 5.212, 14.55], [5.016, 9.213, 15.159], [10.242, 3.505, 16.314], [9.653, 7.807, 20.289], [1.684, 7.807, 20.494], [8.237, 2.565, 18.516], [9.702, 2.558, 22.248], [7.262, 9.556, 22.298], [7.262, 6.051, 22.303], [6.946, 9.651, 16.656], [5.819, 9.555, 20.776], [7.89, 4.322, 16.801], [7.475, 2.571, 14.917], [2.012, 2.556, 22.309], [9.322, 7.784, 18.167], [9.418, 0.852, 18.202], [0.281, 9.595, 18.691], [2.013, 9.556, 22.308], [3.027, 2.626, 17.975], [3.157, 7.806, 21.885], [6.934, 0.805, 20.482], [4.404, 4.313, 20.298], [1.684, 0.806, 20.495], [0.444, 7.809, 16.858], [0.571, 2.555, 20.777], [2.189, 3.031, 14.858], [6.82, 5.974, 17.092], [5.548, 6.106, 18.698], [9.703, 9.552, 22.248], [8.408, 7.802, 21.875], [9.436, 4.187, 18.162], [7.261, 2.553, 22.297], [4.182, 0.884, 18.115], [4.189, 7.901, 18.264], [0.57, 9.555, 20.777], [2.563, 4.989, 14.474], [6.934, 4.306, 20.483], [0.278, 5.868, 18.556], [0.823, 5.98, 14.507], [5.406, 0.984, 16.416], [6.931, 7.803, 20.49], [3.157, 4.305, 21.884], [9.703, 6.053, 22.245], [8.407, 4.303, 21.873], [2.986, 9.64, 18.523], [2.87, 0.587, 16.356], [4.454, 6.056, 22.26], [5.505, 2.454, 18.632], [2.011, 6.056, 22.304], [4.004, 4.444, 18.148], [7.803, 7.751, 16.623], [5.191, 7.194, 16.535], [4.456, 9.558, 22.254], [5.817, 6.053, 20.781], [2.992, 6.304, 18.514], [5.38, 4.327, 16.756], [7.121, 1.226, 13.716], [8.075, 1.337, 12.189], [4.176, 0.389, 14.943], [9.148, 3.429, 14.729], [7.386, 8.823, 12.472], [1.545, 6.334, 17.285], [0.326, 0.699, 16.672], [8.28, 6.065, 18.499]]}, "run_times": ["melt and quench of 2 cells with the learned potential PET-MAD, 64 runs (154 atoms): 1,950 to 4,652 s each on 4 vCPUs (AMD EPYC, Intel Xeon).", "r²SCAN relaxation, 128 runs (154 atoms): 86 to 663 s each on 16 vCPUs (AMD EPYC, Intel Xeon).", "HSE06 single point, 4 runs (154 atoms): 330 to 685 s each on 16 vCPUs (AMD EPYC, Intel Xeon)."]}